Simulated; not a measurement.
{"formula": "KPbInCl6", "space_group": "P-31c", "property": "band gap", "method": {"name": "HSE06, without phonons or spin–orbit coupling, but for the values that name the coupling", "program": "dft"}, "notes": ["HSE06's band edges were sought on its k-mesh, at points where the ground state's bands lie at or near their edges, and where its own levels pointed to a narrower gap. So a place that symmetry doesn't fix is usually taken from those bands, and is only rough.", "The change that spin–orbit coupling makes to the gap is from HSE06 made self-consistent with it.", "In our tests on five halides of Tl or Pb, HSE06's gap with the coupling was 0.4 to 1.0 eV narrower than the measured one.", "Coordinates of k are in the reciprocal axes of the conventional cell."], "values": {"band_gap_eV": 4.74, "gap_type": "indirect", "valence_top_at": "near k = (0.39, 0, 0)", "conduction_bottom_at": "Γ", "least_direct_gap_eV": 4.87, "least_direct_gap_at": "near k = (0.26, −0.13, 0.04)", "band_gap_with_spin_orbit_eV": 4.65, "least_direct_gap_with_spin_orbit_eV": 4.71}, "structure": {"cell": {"a": 7.13, "c": 12.487}, "sites": [["K", "2b", 0, 0, 0], ["Pb", "2c", "1/3", "2/3", 0.25], ["In", "2d", "2/3", "1/3", 0.25], ["Cl", "12i", 0.0383, 0.3844, 0.632]], "relaxed_in": "r²SCAN+rVV10", "starting_structure": "a calculated one from the Alexandria database"}, "ground_state": {"method": "r²SCAN+rVV10", "program": "dft", "energy_above_hull_meV_per_atom": 33, "band_gap_eV": 4.05, "band_gap_with_spin_orbit_eV": 4.01, "magnetic_order": "none"}, "notes_on_the_results": {"on_the_method": {"known_error": "In our tests on ten ionic halides to which it gave 4 to 6 eV, HSE06 was 1.1 to 2.6 eV narrower than the measured band gap."}}, "run_times": {"this_property": ["HSE06 single point with band energies, 2 runs (18 atoms, 12 k-points): 20 s (bands at 4 k-points) and 28 s (bands at 3 k-points) on 16 vCPUs.", "HSE06+SOC single point with band energies (18 atoms, 12 k-points, bands at 3 k-points): 2.7 min on 32 vCPUs (Intel Xeon).", "Together these used 99 vCPU-minutes."]}}